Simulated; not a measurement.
{"formula": "Ta2WTe2Se4", "space_group": "P3m1", "property": "relaxed structure and formation energy", "method": {"name": "r²SCAN+rVV10", "program": "dft", "known_error": "On layered crystals in our tests, it missed measured formation enthalpies by 0.08 eV per atom and volumes by 1.9% on average. Its competing phases and elements may have used any of our builds. Put on one zero, their energies agreed within 0.13 meV per atom in nine of ten, but about one magnetic run in fifty ended in another state."}, "notes": ["A learned potential took the relaxation's first steps, and DFT finished it. No distortion of lower symmetry was looked for, except any that an order of spins or orbitals brings, so the crystal may be unstable against one.", "The values with spin–orbit coupling rest on a further run, with no atom moved and the spins started along c. All the others leave it out.", "The hull is built from a list of measured and predicted phases of these elements, in the same method. Most of those were relaxed by a learned potential and then loosely by DFT, which in a few left the potential's cell as it was.", "In our tests the cohesive energies of 22 transition metals missed by 0.4 eV per atom on average, and a compound carries its elements' errors in proportion.", "The states at the Fermi level are averaged over about 0.1 eV.", "A label such as Ta1 counts that element's sites, in the structure's order.", "The formation energy is relative to bcc Ta, bcc W, trigonal Te and trigonal Se.", "Our list of phases has no other structure of this formula, so none was compared.", "The magnetic orders were compared without spin–orbit coupling, which is strong on Ta, and can change which is lowest.", "r²SCAN+rVV10 can give a metal moments that are too large, or that the real one lacks, and can choose the wrong order."], "caution": "Some of these results are doubtful; see the notes after them.", "structure": {"cell": {"a": 3.479, "c": 20.732}, "sites": [["Ta", "1a", 0, 0, 0], ["Ta", "1b", "1/3", "2/3", 0.3131], ["W", "1a", 0, 0, 0.6411], ["Te", "1b", "1/3", "2/3", 0.553], ["Te", "1b", "1/3", "2/3", 0.7291], ["Se", "1a", 0, 0, 0.2332], ["Se", "1a", 0, 0, 0.3931], ["Se", "1b", "1/3", "2/3", 0.0799], ["Se", "1b", "1/3", "2/3", 0.9199]], "relaxed_in": "r²SCAN+rVV10", "before_relaxation": {"source": "a calculated one from the Alexandria database", "space_group": "P3m1", "cell": {"a": 3.498, "c": 21.946}, "sites": [["Ta", "1a", 0, 0, 0], ["Ta", "1b", "1/3", "2/3", 0.3176], ["W", "1a", 0, 0, 0.6438], ["Te", "1b", "1/3", "2/3", 0.5598], ["Te", "1b", "1/3", "2/3", 0.7278], ["Se", "1a", 0, 0, 0.2415], ["Se", "1a", 0, 0, 0.3936], ["Se", "1b", "1/3", "2/3", 0.076], ["Se", "1b", "1/3", "2/3", 0.9239]]}}, "values": {"formation_energy_eV_per_atom": -0.642, "energy_above_hull_meV_per_atom": 22, "cohesive_energy_eV_per_atom": 5.19, "band_gap_eV": 0.0, "states_at_fermi_level_per_eV_per_atom": 0.34, "unenhanced_sommerfeld_coefficient_mJ_per_K2_per_mol_of_atoms": 0.81, "density_g_per_cm3": 8.54, "volume_Å3_per_atom": 24.14, "magnetic_order": "ferromagnetic", "kind_of_order_is_decided_in_this_method": false, "net_moment_μB_per_formula_unit": 1.54, "formation_energy_with_spin_orbit_eV_per_atom": -0.632, "band_gap_with_spin_orbit_eV": 0.0, "states_at_fermi_level_with_spin_orbit_per_eV_per_atom": 0.4, "dimensions_of_bonding": 2, "is_polar": true, "nearest_neighbours_Å": {"Ta–Se": 2.6, "W–Te": 2.71}, "neighbours": {"Ta1 and Ta2": "6 Se at 2.60 to 2.61 Å and 6 Ta at 3.48 Å [TaSe₆ trigonal prism]", "W": "6 Te at 2.71 Å and 6 W at 3.48 Å [WTe₆ trigonal prism]", "Te1 and Te2": "3 W at 2.71 Å", "Se1, Se2, Se3 and Se4": "3 Ta at 2.60 to 2.61 Å"}, "lowest_mixture_of_other_formulas": [{"formula": "TaSe2", "space_group": "P6_3/mmc", "share_of_atoms": 0.667, "formation_energy_eV_per_atom": -0.938, "structure_is_from": "the Materials Project"}, {"formula": "WTe2", "space_group": "Pmn2_1", "share_of_atoms": 0.333, "formation_energy_eV_per_atom": -0.115, "structure_is_from": "the Materials Project"}], "energy_above_that_mixture_meV_per_atom": 22}, "notes_on_the_results": {"notes": ["Through its 6 Se, each Ta shares edges with 6 Ta. Through its 6 Te, W shares edges with 6 W.", "The strongest bonds, judged by their lengths, form layers, and the shortest contact between those is Se–Se at 3.76 Å.", "The magnetic order is undecided, since the lowest states are too close to rank with confidence."]}, "run_times": {"relaxation_and_ground_state": ["The learned potential PET-MAD, first guess at the structure, which DFT may not use (9 atoms): 15 s on 4 vCPUs (AMD EPYC).", "r²SCAN+rVV10 single point, 4 runs (9 atoms): from 12 s (200 k-points, light settings) to 24 s (98 k-points, spin-polarised) on 4 vCPUs (AMD EPYC), summing to 77 s.", "r²SCAN+rVV10 single point, 9 runs (spin-polarised, light settings): from 12 s (9 atoms, 288 k-points) to 2.0 min (36 atoms, 72 k-points) on 16 vCPUs (AMD EPYC), summing to 6.3 min.", "r²SCAN+rVV10 relaxation, 5 runs (spin-polarised): from 22 s (9 atoms, 450 k-points, 2 steps) to 42 s (18 atoms, 225 k-points, 2 steps) on 16 vCPUs (AMD EPYC), summing to 2.9 min.", "r²SCAN+rVV10 single point (36 atoms, 72 k-points, spin-polarised, light settings): 12 min on 16 vCPUs (AMD EPYC).", "r²SCAN+rVV10 single point with band energies (9 atoms, 450 k-points, bands at 168 k-points, spin-polarised): 32 s on 16 vCPUs (AMD EPYC).", "r²SCAN+rVV10 single point with density of states (9 atoms, 144 k-points, 1,152-point k-mesh for the density of states, spin-polarised): 20 s on 16 vCPUs (AMD EPYC).", "r²SCAN+rVV10+SOC single point with density of states (9 atoms, 144 k-points, 1,152-point k-mesh for the density of states): 66 s on 16 vCPUs (AMD EPYC).", "Together these used 6.3 vCPU-hours."]}}